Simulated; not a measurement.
{"material": "amorphous In₈₅Sn₈Al₇ oxide", "nominal_atomic_percent": {"Al": 2.76, "In": 33.46, "O": 60.63, "Sn": 3.15}, "how_its_cells_were_made": "The learned potential PET-MAD-S 1.6 cooled 6 melts of about 100 atoms (starting temperature 3200 to 3700 K) at 71 to 740 K/ps, with its pressure corrected to DFT's, to 45% of their starting temperature, and then to 300 K in a few ps. VASP, in r²SCAN+rVV10 without spin, then relaxed each glass's atoms and volume at 0 K. Springs kept the hot anions from pairing. So fast a quench leaves more disorder than a real glass has, and the composition may really crystallise or unmix.", "cell": "Number 3 of 6. One cell's values scatter about the glass's.", "atoms_in_the_cell": {"Al": 3, "In": 33, "O": 60, "Sn": 3}, "structure": {"method": "A learned potential's quench, last relaxed in r²SCAN+rVV10 by our DFT code.", "cubic_cell_side_angstrom": 10.911, "positions_angstrom": {"Al": [[1.62, 7.27, 5.49], [7.76, 0.29, 6.74], [8.81, 2.18, 8.88]], "In": [[0.51, 4.39, 7.72], [2.83, 2.24, 8.25], [0.34, 10.65, 10.25], [4.12, 9.45, 5.17], [6.53, 7.17, 5.24], [5.42, 10.85, 9.13], [0.15, 1.13, 2.39], [8.87, 9.3, 9.13], [8.2, 0.52, 0.26], [3.03, 3.43, 2.68], [6.0, 3.92, 3.65], [3.16, 5.48, 10.46], [10.67, 7.0, 10.72], [7.81, 1.31, 3.59], [6.69, 6.87, 0.09], [8.48, 6.08, 8.4], [1.53, 7.53, 8.31], [9.01, 4.0, 1.78], [0.84, 5.8, 2.51], [0.18, 3.34, 4.73], [8.89, 8.88, 2.22], [5.61, 9.76, 2.36], [3.2, 1.18, 0.47], [3.41, 4.67, 5.55], [0.48, 3.13, 10.64], [6.12, 3.28, 0.32], [8.01, 3.64, 6.17], [1.34, 9.11, 2.76], [3.53, 8.71, 0.02], [9.38, 6.28, 4.96], [4.95, 1.53, 5.73], [3.93, 6.88, 2.58], [5.43, 4.74, 8.15]], "O": [[3.26, 0.59, 6.69], [4.08, 9.17, 8.98], [9.64, 2.35, 3.57], [9.8, 2.07, 0.9], [4.5, 2.57, 1.48], [1.7, 5.71, 6.37], [7.38, 5.19, 4.66], [10.73, 6.21, 8.61], [4.49, 5.28, 3.67], [10.39, 10.08, 3.38], [7.19, 2.91, 2.26], [5.61, 8.73, 6.47], [3.3, 8.8, 2.07], [10.04, 3.42, 9.05], [2.66, 5.31, 1.57], [1.88, 7.36, 10.5], [1.76, 4.44, 4.0], [1.59, 1.32, 9.78], [8.5, 8.13, 4.22], [10.85, 7.78, 5.59], [6.09, 0.53, 7.21], [1.36, 1.68, 4.01], [4.13, 2.93, 4.42], [4.88, 4.4, 10.07], [7.53, 10.8, 2.14], [6.99, 8.2, 1.64], [5.01, 6.0, 6.42], [8.67, 7.32, 10.07], [8.19, 10.88, 5.06], [1.94, 4.02, 9.32], [5.17, 0.04, 4.12], [6.23, 6.76, 8.86], [1.42, 10.66, 1.2], [7.48, 4.28, 8.07], [4.65, 10.5, 0.55], [10.7, 4.97, 0.71], [3.35, 6.35, 8.55], [4.63, 6.95, 0.51], [4.25, 3.35, 7.08], [10.8, 7.65, 1.86], [9.95, 4.45, 6.12], [4.29, 1.58, 9.58], [7.44, 4.99, 0.67], [1.66, 2.48, 1.4], [2.2, 9.94, 4.53], [2.73, 8.16, 6.6], [6.75, 2.47, 5.03], [8.19, 6.88, 6.57], [5.2, 8.09, 3.85], [7.42, 2.13, 10.06], [9.5, 0.59, 9.36], [8.53, 9.64, 7.15], [10.0, 5.07, 3.39], [8.5, 1.84, 7.18], [1.99, 7.19, 3.78], [0.12, 8.89, 9.16], [9.58, 9.79, 0.43], [10.9, 10.69, 6.37], [1.3, 2.62, 6.63], [7.09, 10.02, 9.93]], "Sn": [[4.66, 7.62, 7.78], [1.57, 0.6, 5.65], [9.66, 9.48, 5.37]]}}, "density": {"method": "The volume that VASP's r²SCAN+rVV10 gave after the learned potential's quench.", "known_error": "It was 4% from the measured density (root mean square) in 45 oxide glasses and dense films.", "g_per_cm3": 6.63}, "thermal_conductivity": {"method": "Calculated by the harmonic theory of Allen and Feldman, in r²SCAN+rVV10 without spin, by our plane-wave PAW DFT code. That relaxed the cell's atoms again at its volume, to 0.003 eV/Å, and found its force constants by perturbation theory, at 500 eV and Γ. They were interpolated to 4×4×4 wavevectors, with the long-ranged forces of the Born charges. A mode's diffusivity sums its couplings to the others by the heat flux, and we gave that sum's delta function a Gaussian's standard deviation of 1.1 meV, which is four spacings of the lower half of the modes. The modes have Bose–Einstein statistics, and the structure is frozen at every temperature. Anharmonicity, the long free paths of sound waves, any electrons' heat and a film's interfaces are left out.", "known_error": "It usually reads low, and it failed its check on films. For about 55 bulk oxide glasses at room temperature, it gave a median 0.8 of the measured value, and 0.65 to 1.1 for eight in ten. About a quarter of those were measured as diffusivities, which we multiplied by our own heat capacities. For 19 oxide and nitride films the median was 0.8 too, but that range was 0.5 to 1.6, and it predicted the changes between one laboratory's films no better than assuming none. In–Zn and In–Ga–Zn oxides read 0.45 to 0.75, and no oxide of Hf or Zr could be checked. Other temperatures are nearly unchecked, and the cold values can be much lower still, as Si₃N₄'s was at 100 K.", "at_300_k_w_per_m_k": 0.78, "along_x_y_and_z_at_300_k_w_per_m_k": [0.785, 0.75, 0.806], "by_temperature_w_per_m_k": {"100 K": 0.436, "150 K": 0.576, "200 K": 0.672, "250 K": 0.737, "300 K": 0.78, "400 K": 0.832, "500 K": 0.86, "600 K": 0.876}}, "dielectric_response": {"method": "Perturbation theory in r²SCAN+rVV10 by our DFT code, on a shifted 2×2×2 mesh, with the ions' part from the harmonic modes at Γ. One soft mode can dominate that part in a cell.", "known_error": "These weren't themselves checked against measurements. In 356 oxide cells both constants were a median 2% above those of a method in VASP, whose static constant erred by about 25% against measured oxides. That one was 1.6 to 1.8 times too high for five of nine films with much La or Zr, and only 0.4 to 0.6 of the four highest measured constants, those of Nb₂O₅, SrTa₂O₆, LaLuO₃ and a bismuth borate.", "electronic_dielectric_constant": 4.35, "static_dielectric_constant": 14.5, "mean_born_charges_e": {"Al": 2.82, "In": 3.26, "O": -2.13, "Sn": 3.95}}, "notes_on_the_results": {"remarks": ["2 of the 6 melts showed Bragg peaks at first, and ended amorphous only when cooled again, faster."]}, "run_times": ["r²SCAN+rVV10 relaxation, perturbation theory with a field and Allen–Feldman sums in our DFT code (99 atoms): 645 s on 16 vCPUs (AMD EPYC)."]}